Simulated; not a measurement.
{"formula": "Ti2CoIrSb2", "space_group": "Pm", "property": "refractive index and optical absorption", "method": {"name": "r²SCAN by independent particles, moved to HSE06's gap, without excitons, local fields, phonons or spin–orbit coupling", "program": "dft", "known_error": "In our tests on 54 crystals with direct gaps over 1.2 eV, it missed the refractive index measured below the gap by 3% on average, while Abbe numbers were about a quarter too high, and absorption near the edge was often only half the measured."}, "notes": ["If p, d or f levels of Ir and Sb form a band edge, spin–orbit coupling mixes them, which can brighten a weak or forbidden transition, though not one that parity forbids.", "The onsets share the error of HSE06's gap. In our tests on eight compounds of Cr, Fe, Co or Ni without moments, HSE06's gap was always wider than the measured one, by 0.5 to 2.3 eV, about as much as it lay above plain r²SCAN's.", "The remaining notes are on the crystal's structure and ground state.", "r²SCAN puts the magnetic metals Cr, Fe and Co too low in energy beside many of their compounds, so one that has been made can seem unstable, most of all where that element is among its competing phases.", "With spin–orbit coupling a gap in r²SCAN is usually too narrow, so it needn't be nearer the real one than the gap without."], "caution": "Some of these results are doubtful; see the notes after them.", "structure": {"cell": {"a": 7.362, "b": 4.239, "c": 14.079, "beta": 99.83}, "sites": [["Ti", "1a", 0, 0, 0], ["Ti", "1a", 0.2434, 0, 0.7494], ["Ti", "1a", 0.4914, 0, 0.4901], ["Ti", "1a", 0.752, 0, 0.2499], ["Ti", "1b", 0.2427, 0.5, 0.2498], ["Ti", "1b", 0.4898, 0.5, 0.9979], ["Ti", "1b", 0.7448, 0.5, 0.7473], ["Ti", "1b", 0.9942, 0.5, 0.4899], ["Co", "1a", 0.0596, 0, 0.1874], ["Co", "1a", 0.3051, 0, 0.9364], ["Co", "1a", 0.8085, 0, 0.4307], ["Co", "1b", 0.3053, 0.5, 0.43], ["Ir", "1a", 0.5551, 0, 0.6821], ["Ir", "1b", 0.0566, 0.5, 0.6831], ["Ir", "1b", 0.5583, 0.5, 0.1859], ["Ir", "1b", 0.8083, 0.5, 0.9368], ["Sb", "1a", 0.1207, 0, 0.3709], ["Sb", "1a", 0.359, 0, 0.1204], ["Sb", "1a", 0.6081, 0, 0.8741], ["Sb", "1a", 0.8662, 0, 0.6122], ["Sb", "1b", 0.1301, 0.5, 0.8758], ["Sb", "1b", 0.3655, 0.5, 0.612], ["Sb", "1b", 0.6223, 0.5, 0.3766], ["Sb", "1b", 0.8832, 0.5, 0.128]], "relaxed_in": "r²SCAN", "starting_structure": "a calculated one from the Open Quantum Materials Database"}, "values": {"refractive_index_at_long_wavelengths": 4.06, "electronic_permittivity": 16.5, "refractive_index_at_589_nm": 5.64, "refractive_index_at_589_nm_by_polarisation": {"along b": 5.62, "at 43° from a": 5.65, "at 33° from c": 5.67}, "birefringence_at_long_wavelengths": 0.024, "birefringence_at_589_nm": 0.047, "abbe_number": null, "onset_of_direct_absorption_at_1_per_μm_eV": 1.82, "onset_above_band_gap_eV": 0.55, "onset_of_direct_absorption_at_10_per_μm_eV": 2.13, "direct_absorption_at_589_nm_per_μm": 9.3, "efficiency_of_an_ideal_solar_cell_0.5_μm_thick_by_direct_absorption_percent": 18.4}, "ground_state": {"method": "r²SCAN", "program": "dft", "energy_above_hull_meV_per_atom": 19, "magnetic_order": "none"}, "notes_on_the_results": {"notes": ["Every transition is moved up by 0.32 eV, which makes the least direct gap 1.43 eV, as in HSE06. The band gap in HSE06 is 1.27 eV, and without phonons nothing is absorbed between the two.", "The transition across r²SCAN's least direct gap, at Γ, is forbidden or nearly so: its Kane energy 2|p|²/m is under 0.01 eV. The first transition at that point whose mean Kane energy is 1 eV or more lies 0.97 eV higher.", "Direct absorption that is under 1 per μm, but can still matter in a thick piece, begins at the least direct gap of 1.43 eV.", "The polarisations' onsets lie close together: their spread, from where one reaches 1 per μm to where all do, is 0.04 eV.", "Up to 8 eV, the mean ε₂, smoothed by 0.1 eV, has peaks of 34 at 2.7 eV and 21 at 4.2 eV.", "Light of 589 nm lies above the direct gap, so the index there is the real part of a complex one, which we haven't tested and which can change fast with the wavelength. The mean index rises by 0.7695 from 656 to 486 nm, for an Abbe number of 6.0, which doesn't count, since the crystal absorbs at or near those wavelengths.", "Sunlight (AM1.5G) offers 36.7 mA/cm² above the band gap of 1.27 eV, of which a film 500 nm thick on a mirror, with no reflection at its front, absorbs 20.8 by direct transitions. With only the radiative loss of a perfect absorber with that gap, a film's efficiency would be 18.4%.", "Spin–orbit coupling, which is left out, narrows the least direct gap by 0.08 eV, and may move the onsets by as much.", "The remaining notes are on the crystal's structure and ground state.", "The ground state's band edges weren't searched for again with spin–orbit coupling, so its gap with that may be too wide.", "Without spin–orbit coupling, a narrow gap in r²SCAN of a compound of Sb, Te, Hg or Tl can be too wide as well as too narrow."]}, "run_times": {"this_property": ["HSE06 single point with band energies (24 atoms, 40 k-points, bands at 6 k-points): 88 s on 32 vCPUs (Intel Xeon).", "r²SCAN single point with independent-particle optics (24 atoms, 40 k-points, 342 bands, k·p interpolation between the k-points): 6.1 min on 4 vCPUs (Intel Xeon).", "r²SCAN single point with independent-particle optics (24 atoms, 40 k-points, 1 k-point for the optics, 113 empty bands): 3.9 min on 4 vCPUs (Intel Xeon).", "Together these used 87 vCPU-minutes."]}}